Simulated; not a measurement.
{"series": "elimination from an adsorbed fragment, as the reaction changes (crystal: 4H-SiC; face: (000-1); cover of the other sites: H; site: two neighbouring top atoms)", "what_changes": "the reaction", "about": "These values are gathered from the members' own records, and the series may have further members that aren't given here. A pair of members is compared in the methods that have both. The methods disagree on it if two put it in opposite orders, each by more than any stated margin, and it's otherwise too close to tell if one is within that margin. Signs are counted likewise. A percentage is null where the mean size is within the margin. Agreement between methods doesn't show that they're right.", "quantities": [{"quantity": "the barrier from the lowest earlier minimum on the surface to the saddle, in eV", "methods_and_checks": [{"for": ["CH₃* + H* → CH₂* + H₂(g), at two neighbouring top atoms (C–CH₃ and C–H)"], "about": "Plane-wave PAW DFT on slabs in VASP 6.6.1, with no zero-point terms. A learned potential proposed the structures, r²SCAN+rVV10 converged them, and any other method is a single point on those. This sort of step hasn't been checked against measurements. Where 17 of our saddles' energies from the gas were set against experiments, mostly for small molecules on silicon and metals, r²SCAN+rVV10 was off by 0.38 eV on average (70% of their mean size), and too low in 16. On the same structures the error was 0.30 eV (55%) in rev-vdW-DF2, 0.28 eV (51%) in RPBE. These checks, and any counts of repeated searches, are from calculations in our DFT code, another code. On our DFT code's structures for 81 cases, VASP's barriers and energies differed from that code's by a mean 0.016 eV in r²SCAN+rVV10 (1.4% of their mean size), by 0.009 eV or less in HSE06-D3(BJ) and RPBE (under 1%), and by 0.031 eV in rev-vdW-DF2 (3%). In the 38 quickest of 64 cases that were repeated whole, r²SCAN+rVV10's values differed by a median 0.013 eV (1%). But three of those searches ended with another path or site, and had values up to fourfold, or 1.5 eV, apart. RPBE has no dispersion term, so can put a state that dispersion binds, as it does a large adsorbed molecule, far too high. The methods' agreement is therefore also counted without it."}, {"for": ["SiH₂Cl* + H* → SiH₂* + HCl(g), at two neighbouring top atoms (C–SiH₂Cl and C–H)", "SiH₃* + H* → SiH₂* + H₂(g), at two neighbouring top atoms (C–SiH₃ and C–H)"], "about": "Plane-wave PAW DFT on slabs in VASP 6.6.1, with no zero-point terms. A learned potential proposed the structures, r²SCAN+rVV10 converged them, and any other method is a single point on those. This sort of step hasn't been checked against measurements. Where 17 of our saddles' energies from the gas were set against experiments, mostly for small molecules on silicon and metals, r²SCAN+rVV10 was off by 0.38 eV on average (70% of their mean size), and too low in 16. On the same structures the error was 0.30 eV (55%) in rev-vdW-DF2, 0.28 eV (51%) in RPBE. These checks, and any counts of repeated searches, are from calculations in our DFT code, another code. On our DFT code's structures for 81 cases, VASP's barriers and energies differed from that code's by a mean 0.016 eV in r²SCAN+rVV10 (1.4% of their mean size), by 0.009 eV or less in HSE06-D3(BJ) and RPBE (under 1%), and by 0.031 eV in rev-vdW-DF2 (3%). In the 38 quickest of 64 cases that were repeated whole, r²SCAN+rVV10's values differed by a median 0.013 eV (1%). But three of those searches ended with another path or site, and had values up to fourfold, or 1.5 eV, apart. RPBE has no dispersion term, so can put a state that dispersion binds, as it does a large adsorbed molecule, far too high. The methods' agreement is therefore also counted without it. A value “on a cluster” is a hybrid's on the slab, corrected to the named method on a cluster that is cut from it, and so isn't independent of that hybrid's."}], "members": [{"member": "CH₃* + H* → CH₂* + H₂(g), at two neighbouring top atoms (C–CH₃ and C–H)", "r²SCAN+rVV10": 4.05, "HSE06-D3(BJ)": 4.3, "rev-vdW-DF2": 3.98, "RPBE": 3.98}, {"member": "SiH₂Cl* + H* → SiH₂* + HCl(g), at two neighbouring top atoms (C–SiH₂Cl and C–H)", "r²SCAN+rVV10": 2.89, "CCSD(T) on a cluster": 3.11, "HSE06-D3(BJ)": 2.88, "rev-vdW-DF2": 2.71, "RPBE": 2.69, "ωB97M-V on a cluster": 3.0}, {"member": "SiH₃* + H* → SiH₂* + H₂(g), at two neighbouring top atoms (C–SiH₃ and C–H)", "r²SCAN+rVV10": 3.74, "CCSD(T) on a cluster": 4.01, "HSE06-D3(BJ)": 3.75, "rev-vdW-DF2": 3.57, "RPBE": 3.53, "ωB97M-V on a cluster": 3.96}], "agreement": {"margin": 0.03, "all methods but RPBE and CCSD(T) on a cluster and ωB97M-V on a cluster": {"on_each_member's_sign": {"agree": 3, "disagree": 0}, "on_each_pair's_order": {"agree": 3, "disagree": 0}}, "all methods": {"on_each_member's_sign": {"agree": 3, "disagree": 0}, "on_each_pair's_order": {"agree": 3, "disagree": 0}}, "HSE06-D3(BJ) against r²SCAN+rVV10": {"on_each_member's_sign": {"agree": 3, "disagree": 0}, "on_each_pair's_order": {"agree": 3, "disagree": 0}, "mean_difference": 0.0833, "mean_absolute_difference_as_percent_of_the_mean_size": 2.5, "mean_absolute_difference_in_changes_between_members_as_percent_of_their_mean_size": 22.4}, "rev-vdW-DF2 against r²SCAN+rVV10": {"on_each_member's_sign": {"agree": 3, "disagree": 0}, "on_each_pair's_order": {"agree": 3, "disagree": 0}, "mean_difference": -0.14, "mean_absolute_difference_as_percent_of_the_mean_size": 3.9, "mean_absolute_difference_in_changes_between_members_as_percent_of_their_mean_size": 9.5}, "RPBE against r²SCAN+rVV10": {"on_each_member's_sign": {"agree": 3, "disagree": 0}, "on_each_pair's_order": {"agree": 3, "disagree": 0}, "mean_difference": -0.16, "mean_absolute_difference_as_percent_of_the_mean_size": 4.5, "mean_absolute_difference_in_changes_between_members_as_percent_of_their_mean_size": 12.1}, "CCSD(T) on a cluster against r²SCAN+rVV10": {"on_each_member's_sign": {"agree": 2, "disagree": 0}, "on_each_pair's_order": {"agree": 1, "disagree": 0}, "mean_difference": 0.245, "mean_absolute_difference_as_percent_of_the_mean_size": 7.4, "mean_absolute_difference_in_changes_between_members_as_percent_of_their_mean_size": 5.9}, "ωB97M-V on a cluster against r²SCAN+rVV10": {"on_each_member's_sign": {"agree": 2, "disagree": 0}, "on_each_pair's_order": {"agree": 1, "disagree": 0}, "mean_difference": 0.165, "mean_absolute_difference_as_percent_of_the_mean_size": 5.0, "mean_absolute_difference_in_changes_between_members_as_percent_of_their_mean_size": 12.9}}}, {"quantity": "the largest rise on the whole way from the reactants to the products, any desorption included, in eV", "methods_and_checks": [{"for": ["CH₃* + H* → CH₂* + H₂(g), at two neighbouring top atoms (C–CH₃ and C–H)"], "about": "Plane-wave PAW DFT on slabs in VASP 6.6.1, with no zero-point terms. A learned potential proposed the structures, r²SCAN+rVV10 converged them, and any other method is a single point on those. This sort of step hasn't been checked against measurements. Where 17 of our saddles' energies from the gas were set against experiments, mostly for small molecules on silicon and metals, r²SCAN+rVV10 was off by 0.38 eV on average (70% of their mean size), and too low in 16. On the same structures the error was 0.30 eV (55%) in rev-vdW-DF2, 0.28 eV (51%) in RPBE. These checks, and any counts of repeated searches, are from calculations in our DFT code, another code. On our DFT code's structures for 81 cases, VASP's barriers and energies differed from that code's by a mean 0.016 eV in r²SCAN+rVV10 (1.4% of their mean size), by 0.009 eV or less in HSE06-D3(BJ) and RPBE (under 1%), and by 0.031 eV in rev-vdW-DF2 (3%). In the 38 quickest of 64 cases that were repeated whole, r²SCAN+rVV10's values differed by a median 0.013 eV (1%). But three of those searches ended with another path or site, and had values up to fourfold, or 1.5 eV, apart. RPBE has no dispersion term, so can put a state that dispersion binds, as it does a large adsorbed molecule, far too high. The methods' agreement is therefore also counted without it."}, {"for": ["SiH₂Cl* + H* → SiH₂* + HCl(g), at two neighbouring top atoms (C–SiH₂Cl and C–H)", "SiH₃* + H* → SiH₂* + H₂(g), at two neighbouring top atoms (C–SiH₃ and C–H)"], "about": "Plane-wave PAW DFT on slabs in VASP 6.6.1, with no zero-point terms. A learned potential proposed the structures, r²SCAN+rVV10 converged them, and any other method is a single point on those. This sort of step hasn't been checked against measurements. Where 17 of our saddles' energies from the gas were set against experiments, mostly for small molecules on silicon and metals, r²SCAN+rVV10 was off by 0.38 eV on average (70% of their mean size), and too low in 16. On the same structures the error was 0.30 eV (55%) in rev-vdW-DF2, 0.28 eV (51%) in RPBE. These checks, and any counts of repeated searches, are from calculations in our DFT code, another code. On our DFT code's structures for 81 cases, VASP's barriers and energies differed from that code's by a mean 0.016 eV in r²SCAN+rVV10 (1.4% of their mean size), by 0.009 eV or less in HSE06-D3(BJ) and RPBE (under 1%), and by 0.031 eV in rev-vdW-DF2 (3%). In the 38 quickest of 64 cases that were repeated whole, r²SCAN+rVV10's values differed by a median 0.013 eV (1%). But three of those searches ended with another path or site, and had values up to fourfold, or 1.5 eV, apart. RPBE has no dispersion term, so can put a state that dispersion binds, as it does a large adsorbed molecule, far too high. The methods' agreement is therefore also counted without it. A value “on a cluster” is a hybrid's on the slab, corrected to the named method on a cluster that is cut from it, and so isn't independent of that hybrid's."}], "members": [{"member": "CH₃* + H* → CH₂* + H₂(g), at two neighbouring top atoms (C–CH₃ and C–H)", "r²SCAN+rVV10": 4.05, "HSE06-D3(BJ)": 4.3, "rev-vdW-DF2": 3.98, "RPBE": 3.98}, {"member": "SiH₂Cl* + H* → SiH₂* + HCl(g), at two neighbouring top atoms (C–SiH₂Cl and C–H)", "r²SCAN+rVV10": 2.89, "CCSD(T) on a cluster": 3.11, "HSE06-D3(BJ)": 2.88, "rev-vdW-DF2": 2.71, "RPBE": 2.69, "ωB97M-V on a cluster": 3.0}, {"member": "SiH₃* + H* → SiH₂* + H₂(g), at two neighbouring top atoms (C–SiH₃ and C–H)", "r²SCAN+rVV10": 3.74, "CCSD(T) on a cluster": 4.01, "HSE06-D3(BJ)": 3.75, "rev-vdW-DF2": 3.57, "RPBE": 3.53, "ωB97M-V on a cluster": 3.96}], "agreement": {"margin": 0.03, "all methods but RPBE and CCSD(T) on a cluster and ωB97M-V on a cluster": {"on_each_member's_sign": {"agree": 3, "disagree": 0}, "on_each_pair's_order": {"agree": 3, "disagree": 0}}, "all methods": {"on_each_member's_sign": {"agree": 3, "disagree": 0}, "on_each_pair's_order": {"agree": 3, "disagree": 0}}, "HSE06-D3(BJ) against r²SCAN+rVV10": {"on_each_member's_sign": {"agree": 3, "disagree": 0}, "on_each_pair's_order": {"agree": 3, "disagree": 0}, "mean_difference": 0.0833, "mean_absolute_difference_as_percent_of_the_mean_size": 2.5, "mean_absolute_difference_in_changes_between_members_as_percent_of_their_mean_size": 22.4}, "rev-vdW-DF2 against r²SCAN+rVV10": {"on_each_member's_sign": {"agree": 3, "disagree": 0}, "on_each_pair's_order": {"agree": 3, "disagree": 0}, "mean_difference": -0.14, "mean_absolute_difference_as_percent_of_the_mean_size": 3.9, "mean_absolute_difference_in_changes_between_members_as_percent_of_their_mean_size": 9.5}, "RPBE against r²SCAN+rVV10": {"on_each_member's_sign": {"agree": 3, "disagree": 0}, "on_each_pair's_order": {"agree": 3, "disagree": 0}, "mean_difference": -0.16, "mean_absolute_difference_as_percent_of_the_mean_size": 4.5, "mean_absolute_difference_in_changes_between_members_as_percent_of_their_mean_size": 12.1}, "CCSD(T) on a cluster against r²SCAN+rVV10": {"on_each_member's_sign": {"agree": 2, "disagree": 0}, "on_each_pair's_order": {"agree": 1, "disagree": 0}, "mean_difference": 0.245, "mean_absolute_difference_as_percent_of_the_mean_size": 7.4, "mean_absolute_difference_in_changes_between_members_as_percent_of_their_mean_size": 5.9}, "ωB97M-V on a cluster against r²SCAN+rVV10": {"on_each_member's_sign": {"agree": 2, "disagree": 0}, "on_each_pair's_order": {"agree": 1, "disagree": 0}, "mean_difference": 0.165, "mean_absolute_difference_as_percent_of_the_mean_size": 5.0, "mean_absolute_difference_in_changes_between_members_as_percent_of_their_mean_size": 12.9}}}, {"quantity": "the reaction energy, in eV", "methods_and_checks": [{"for": ["CH₃* + H* → CH₂* + H₂(g), at two neighbouring top atoms (C–CH₃ and C–H)"], "about": "Plane-wave PAW DFT on slabs in VASP 6.6.1, with no zero-point terms. A learned potential proposed the structures, r²SCAN+rVV10 converged them, and any other method is a single point on those. This sort of step hasn't been checked against measurements. Where 17 of our saddles' energies from the gas were set against experiments, mostly for small molecules on silicon and metals, r²SCAN+rVV10 was off by 0.38 eV on average (70% of their mean size), and too low in 16. On the same structures the error was 0.30 eV (55%) in rev-vdW-DF2, 0.28 eV (51%) in RPBE. These checks, and any counts of repeated searches, are from calculations in our DFT code, another code. On our DFT code's structures for 81 cases, VASP's barriers and energies differed from that code's by a mean 0.016 eV in r²SCAN+rVV10 (1.4% of their mean size), by 0.009 eV or less in HSE06-D3(BJ) and RPBE (under 1%), and by 0.031 eV in rev-vdW-DF2 (3%). In the 38 quickest of 64 cases that were repeated whole, r²SCAN+rVV10's values differed by a median 0.013 eV (1%). But three of those searches ended with another path or site, and had values up to fourfold, or 1.5 eV, apart. RPBE has no dispersion term, so can put a state that dispersion binds, as it does a large adsorbed molecule, far too high. The methods' agreement is therefore also counted without it."}, {"for": ["SiH₂Cl* + H* → SiH₂* + HCl(g), at two neighbouring top atoms (C–SiH₂Cl and C–H)", "SiH₃* + H* → SiH₂* + H₂(g), at two neighbouring top atoms (C–SiH₃ and C–H)"], "about": "Plane-wave PAW DFT on slabs in VASP 6.6.1, with no zero-point terms. A learned potential proposed the structures, r²SCAN+rVV10 converged them, and any other method is a single point on those. This sort of step hasn't been checked against measurements. Where 17 of our saddles' energies from the gas were set against experiments, mostly for small molecules on silicon and metals, r²SCAN+rVV10 was off by 0.38 eV on average (70% of their mean size), and too low in 16. On the same structures the error was 0.30 eV (55%) in rev-vdW-DF2, 0.28 eV (51%) in RPBE. These checks, and any counts of repeated searches, are from calculations in our DFT code, another code. On our DFT code's structures for 81 cases, VASP's barriers and energies differed from that code's by a mean 0.016 eV in r²SCAN+rVV10 (1.4% of their mean size), by 0.009 eV or less in HSE06-D3(BJ) and RPBE (under 1%), and by 0.031 eV in rev-vdW-DF2 (3%). In the 38 quickest of 64 cases that were repeated whole, r²SCAN+rVV10's values differed by a median 0.013 eV (1%). But three of those searches ended with another path or site, and had values up to fourfold, or 1.5 eV, apart. RPBE has no dispersion term, so can put a state that dispersion binds, as it does a large adsorbed molecule, far too high. The methods' agreement is therefore also counted without it. A value “on a cluster” is a hybrid's on the slab, corrected to the named method on a cluster that is cut from it, and so isn't independent of that hybrid's."}], "members": [{"member": "CH₃* + H* → CH₂* + H₂(g), at two neighbouring top atoms (C–CH₃ and C–H)", "r²SCAN+rVV10": 3.95, "HSE06-D3(BJ)": 4.21, "rev-vdW-DF2": 3.98, "RPBE": 3.74}, {"member": "SiH₂Cl* + H* → SiH₂* + HCl(g), at two neighbouring top atoms (C–SiH₂Cl and C–H)", "r²SCAN+rVV10": 2.92, "CCSD(T) on a cluster": 2.93, "HSE06-D3(BJ)": 2.91, "rev-vdW-DF2": 2.73, "RPBE": 2.27, "ωB97M-V on a cluster": 2.93}, {"member": "SiH₃* + H* → SiH₂* + H₂(g), at two neighbouring top atoms (C–SiH₃ and C–H)", "r²SCAN+rVV10": 2.01, "CCSD(T) on a cluster": 2.07, "HSE06-D3(BJ)": 2.04, "rev-vdW-DF2": 1.84, "RPBE": 1.62, "ωB97M-V on a cluster": 2.05}], "agreement": {"margin": 0.03, "all methods but RPBE and CCSD(T) on a cluster and ωB97M-V on a cluster": {"on_each_member's_sign": {"agree": 3, "disagree": 0}, "on_each_pair's_order": {"agree": 3, "disagree": 0}}, "all methods": {"on_each_member's_sign": {"agree": 3, "disagree": 0}, "on_each_pair's_order": {"agree": 3, "disagree": 0}}, "HSE06-D3(BJ) against r²SCAN+rVV10": {"on_each_member's_sign": {"agree": 3, "disagree": 0}, "on_each_pair's_order": {"agree": 3, "disagree": 0}, "mean_difference": 0.0933, "mean_absolute_difference_as_percent_of_the_mean_size": 3.4, "mean_absolute_difference_in_changes_between_members_as_percent_of_their_mean_size": 13.9}, "rev-vdW-DF2 against r²SCAN+rVV10": {"on_each_member's_sign": {"agree": 3, "disagree": 0}, "on_each_pair's_order": {"agree": 3, "disagree": 0}, "mean_difference": -0.11, "mean_absolute_difference_as_percent_of_the_mean_size": 4.4, "mean_absolute_difference_in_changes_between_members_as_percent_of_their_mean_size": 11.3}, "RPBE against r²SCAN+rVV10": {"on_each_member's_sign": {"agree": 3, "disagree": 0}, "on_each_pair's_order": {"agree": 3, "disagree": 0}, "mean_difference": -0.417, "mean_absolute_difference_as_percent_of_the_mean_size": 14.1, "mean_absolute_difference_in_changes_between_members_as_percent_of_their_mean_size": 22.7}, "CCSD(T) on a cluster against r²SCAN+rVV10": {"on_each_member's_sign": {"agree": 2, "disagree": 0}, "on_each_pair's_order": {"agree": 1, "disagree": 0}, "mean_difference": 0.035, "mean_absolute_difference_as_percent_of_the_mean_size": 1.4, "mean_absolute_difference_in_changes_between_members_as_percent_of_their_mean_size": 5.5}, "ωB97M-V on a cluster against r²SCAN+rVV10": {"on_each_member's_sign": {"agree": 2, "disagree": 0}, "on_each_pair's_order": {"agree": 1, "disagree": 0}, "mean_difference": 0.025, "mean_absolute_difference_as_percent_of_the_mean_size": 1.0, "mean_absolute_difference_in_changes_between_members_as_percent_of_their_mean_size": 3.3}}}]}